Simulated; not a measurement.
{"formula": "Sc2Pt2Zn3", "space_group": "C2/m", "property": "relaxed structure and formation energy", "method": {"name": "r²SCAN", "program": "dft", "known_error": "On alloys and other crystals with few anions or none in our tests, it missed measured formation enthalpies by 0.05 eV per atom and volumes by 1.5% on average. Its competing phases and elements may have used any of our builds. Put on one zero, their energies agreed within 0.13 meV per atom in nine of ten, but about one magnetic run in fifty ended in another state."}, "notes": ["A learned potential took the relaxation's first steps, and DFT finished it. No distortion of lower symmetry was looked for, except any that an order of spins or orbitals brings, so the crystal may be unstable against one.", "The values with spin–orbit coupling rest on a further run, with no atom moved. All the others leave it out.", "The hull is built from a list of measured and predicted phases of these elements, in the same method. Most of those were relaxed by a learned potential and then loosely by DFT, which in a few left the potential's cell as it was.", "In our tests the cohesive energies of 22 transition metals missed by 0.4 eV per atom on average, and a compound carries its elements' errors in proportion.", "The states at the Fermi level are averaged over about 0.1 eV.", "A label such as Zn1 counts that element's sites, in the structure's order.", "The formation energy is relative to hcp Sc (ferromagnetic in r²SCAN, unlike the real metal; the moments lower that metal by about 40 meV per Sc atom), fcc Pt and hcp Zn.", "Our list of phases has no other structure of this formula, so none was compared."], "structure": {"cell": {"a": 9.195, "b": 4.186, "c": 6.545, "beta": 110.34}, "sites": [["Sc", "4i", 0.3525, 0, 0.2261], ["Pt", "4i", 0.3516, 0, 0.8005], ["Zn", "2a", 0, 0, 0], ["Zn", "4i", 0.1196, 0, 0.4403]], "relaxed_in": "r²SCAN", "before_relaxation": {"source": "a calculated one from the Alexandria database", "space_group": "C2/m", "cell": {"a": 9.245, "b": 4.223, "c": 6.595, "beta": 109.85}, "sites": [["Sc", "4i", 0.353, 0, 0.225], ["Pt", "4i", 0.3499, 0, 0.8008], ["Zn", "2a", 0, 0, 0], ["Zn", "4i", 0.1192, 0, 0.4399]]}}, "values": {"formation_energy_eV_per_atom": -0.849, "energy_above_hull_meV_per_atom": 32, "cohesive_energy_eV_per_atom": 4.25, "band_gap_eV": 0.0, "states_at_fermi_level_per_eV_per_atom": 0.49, "unenhanced_sommerfeld_coefficient_mJ_per_K2_per_mol_of_atoms": 1.16, "density_g_per_cm3": 9.51, "volume_Å3_per_atom": 16.87, "magnetic_order": "none", "formation_energy_with_spin_orbit_eV_per_atom": -0.839, "band_gap_with_spin_orbit_eV": 0.0, "states_at_fermi_level_with_spin_orbit_per_eV_per_atom": 0.51, "dimensions_of_bonding": 3, "is_polar": false, "nearest_neighbours_Å": {"Pt–Zn": 2.57, "Sc–Pt": 2.78}, "neighbours": {"Sc": "4 Pt (3 at 2.78 and 1 at 2.79 Å), 8 Zn at 2.94 to 3.16 Å and 3 Sc (2 at 3.58 and 1 at 3.67 Å)", "Pt": "5 Zn (1 at 2.57, 2 at 2.59 and 2 at 2.69 Å), 4 Sc (3 at 2.78 and 1 at 2.79 Å) and 1 Pt at 3.05 Å", "Zn1": "4 Pt at 2.59 Å, 2 Zn at 2.70 Å and 6 Sc (2 at 3.06 and 4 at 3.13 Å)", "Zn2": "3 Pt (1 at 2.57 and 2 at 2.69 Å), 4 Zn (1 at 2.58, 1 at 2.70 and 2 at 3.07 Å) and 5 Sc (1 at 2.94, 2 at 2.97 and 2 at 3.16 Å) [distorted cuboctahedron]"}, "lowest_mixture_of_other_formulas": [{"formula": "ScPtZn", "space_group": "Cmcm", "share_of_atoms": 0.824, "formation_energy_eV_per_atom": -1.015, "structure_is_from": "the Materials Project"}, {"formula": "Sc2Zn17", "space_group": "R-3m", "share_of_atoms": 0.104, "formation_energy_eV_per_atom": -0.212, "structure_is_by_analogy": true}, {"formula": "Pt2Zn11", "space_group": "I-43m", "share_of_atoms": 0.071, "formation_energy_eV_per_atom": -0.306, "structure_is_by_analogy": true}], "energy_above_that_mixture_meV_per_atom": 32}, "notes_on_the_results": {"notes": ["No lower state came from starting with parallel or opposed spins."]}, "run_times": {"relaxation_and_ground_state": ["The learned potential PET-MAD, first guess at the structure, which DFT may not use (7 atoms): 11 s on 4 vCPUs (AMD EPYC).", "r²SCAN single point, 6 runs (7 atoms): from 10 s (288 k-points, light settings) to 23 s (288 k-points, spin-polarised, light settings) on 4 vCPUs (AMD EPYC), summing to 1.7 min.", "r²SCAN single point, 5 runs: from 10 s (7 atoms, 810 k-points) to 17 s (14 atoms, 144 k-points, spin-polarised, light settings) on 16 vCPUs (AMD EPYC), summing to 63 s.", "r²SCAN relaxation (7 atoms, 384 k-points, 6 steps): 10 s on 16 vCPUs (AMD EPYC).", "r²SCAN single point with band energies (7 atoms, 400 k-points, bands at 533 k-points): 12 s on 16 vCPUs (AMD EPYC).", "r²SCAN single point with density of states (7 atoms, 192 k-points, 1,536-point k-mesh for the density of states): 8 s on 16 vCPUs (AMD EPYC).", "r²SCAN+SOC single point with density of states (7 atoms, 192 k-points, 1,536-point k-mesh for the density of states): 34 s on 16 vCPUs (AMD EPYC).", "Together these used 41 vCPU-minutes."]}}